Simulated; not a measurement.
{"formula": "CuAsS", "space_group": "Pnma", "property": "pair of antisites", "of": {"defect": "As and Cu on each other's sites", "charge": 0}, "method": {"name": "r²SCAN supercell, relaxed in a fixed cell", "program": "dft", "known_error": "It wasn't checked against measurement; in seven tests a larger cell changed it by up to 0.34 eV, and may change it by more where the two atoms aren't neighbours or leave their sites."}, "notes": ["Two nearby atoms of unlike elements, from among As and Cu, were exchanged in a supercell of 48 atoms that repeats every 9.3 Å, and all atoms were relaxed in the fixed cell.", "The remaining notes are on the crystal's structure and ground state.", "r²SCAN puts Cu's and Ag's filled d levels too high, so such a compound's gap is typically 0.6 to 1.1 eV too narrow, and can close."], "values": {"energy_to_exchange_two_nearby_atoms_eV": 1.96}, "structure": {"cell": {"a": 11.34, "b": 3.77, "c": 5.41}, "sites": [["Cu", "4c", 0.1741, 0.25, 0.0672], ["As", "4c", 0.0134, 0.25, 0.3487], ["S", "4c", 0.3318, 0.25, 0.3273]], "relaxed_in": "r²SCAN", "starting_structure": "a measured one from the Crystallography Open Database"}, "ground_state": {"method": "r²SCAN", "program": "dft", "energy_above_hull_meV_per_atom": 0, "magnetic_order": "none"}, "notes_on_the_results": {"notes": ["The pair is As–Cu (2.38 Å), whose exchange takes 1.96 eV.", "The mean distance to the atoms that were nearest to each site goes from 2.42 to 2.30 Å with Cu on As's site (3 As and 1 S) and from 2.31 to 2.40 Å with As on Cu's site (1 Cu and 3 S, which end at 2.29 to 2.49 Å). The only distance that shortens by 0.4 Å or more, to under 3.6 Å, is Cu–Cu, from 3.87 to 3.45 Å.", "A learned potential (PET-OMat) gave DFT its first guess, and found no other low minimum by pushing the atoms around this pair, leaving aside any in which it goes back."]}, "run_times": {"this_property": ["The learned potential PET-OMat, relaxations of a supercell with an antisite pair (48 atoms, 1 defect position): 23 s on 16 vCPUs (Intel Xeon).", "r²SCAN relaxation in a fixed cell, 2 runs (48 atoms, 16 k-points): 48 s (5 steps) and 66 s (9 steps) on 16 vCPUs (AMD EPYC).", "r²SCAN single point, 4 runs: from 18 s (12 atoms, 720 k-points) to 2.1 min (48 atoms, 180 k-points) on 16 vCPUs (AMD EPYC), summing to 4.1 min.", "r²SCAN single point (12 atoms, 64 k-points): 10 s on 4 vCPUs (AMD EPYC).", "Together these used 1.7 vCPU-hours.", "Its runs, timed or not, include those on the perfect crystal."]}}